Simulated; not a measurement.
{"formula": "Ba3(BO3)As", "space_group": "P6_3/mmc", "property": "point defect", "of": {"defect": "K on Ba's site", "site": ["Ba", "4f", "1/3", "2/3", 0.6021]}, "method": {"name": "HSE06 supercell at one k-point, with the atoms held where r²SCAN left them after a search in PBEsol, and corrected for its size", "program": "VASP 6.6.1, with our DFT code for the band gap and the permittivities, and pydefect 0.10.1 for the correction", "known_error": "Only two deep acceptors' levels were checked, which were 0.06 and 0.13 eV deeper than measured; it binds localised holes less deeply than our study in r²SCAN, by up to 2 eV in the widest gaps."}, "notes": ["Only the nearest neighbours are listed, so longer bonds may be left out.", "A shallow level's depth isn't the hybrid's own, since the model takes its mass and permittivity from the study in r²SCAN.", "The remaining notes are on the crystal's structure and ground state.", "The gap in r²SCAN is typically 20 to 30% too narrow, by our tests."], "values": {"host_band_gap_eV": 2.29, "stable_charges": [0, -1], "further_charges_may_be_stable": true, "transition_levels": [{"charges": "0/-1", "above_valence_band_eV": 0.05, "below_conduction_band_eV": 2.25, "kind": "shallow acceptor"}]}, "structure": {"cell": {"a": 5.534, "c": 13.914}, "sites": [["Ba", "2b", 0, 0, 0.25], ["Ba", "4f", "1/3", "2/3", 0.6021], ["B", "2c", "1/3", "2/3", 0.25], ["As", "2a", 0, 0, 0], ["O", "6h", 0.4782, 0.9564, 0.25]], "relaxed_in": "r²SCAN", "starting_structure": "a measured one from the Crystallography Open Database"}, "ground_state": {"method": "r²SCAN", "program": "our DFT code", "energy_above_hull_meV_per_atom": 0, "magnetic_order": "none"}, "notes_on_the_results": {"notes": ["Charges from +1 to −1 were calculated, in a supercell of 48 atoms whose images lie 9.6 Å apart. There, at one mean-value k-point, away from Γ, VASP relaxed seven defect structures with PBEsol, and then, with r²SCAN, the best at each charge that the defect held. A relaxation stops, often at its first step in the second functional, once it is predicted to gain under 4 meV more in the first or 8 meV in the second, and that gain is counted. One that runs out of steps may have up to 50 meV left. The size correction (after Kumagai and Oba) uses a static permittivity of 13.6 to 15.2 by axis. Of two sites it is on the one that is lowest at a charge of −1, by 0.29 eV in PBEsol. Its other charges were started only there, and on another site its levels may differ.", "VASP then ran HSE06 on two of the defect's structures and on the perfect cell, with the atoms held. Those are the states that were stable in r²SCAN or might become so, and the hybrid hasn't tested any other charge. The valence-band top is the perfect cell's highest level, moved by r²SCAN's step from its k-point to the true top, and the gap of 2.3 eV is HSE06's by our DFT code.", "As the Fermi level rises through the gap, the defect's charge goes from 0 to −1. (0/−1) is shallow: no deeper state of its hole was found, and a hydrogen-like model with a calculated band mass of 0.74 free-electron masses binds it by roughly 0.05 eV. No positive state was found to be stable in the gap (but no starting structure put a second hole into the first one's distortion).", "Counting from the valence-band top, the study from r²SCAN's energies, in the same gap, has (0/−1) at 0.29 eV. That study's energy at a charge of 0 isn't plain r²SCAN's, whose self-interaction tends to spread a carrier. The trapped hole's energy is taken from its orbital, as calculated in the same structure without that carrier.", "At a charge of −1, it has 3 O at 2.83 Å and 3 As at 3.60 Å, where Ba had 3 O at 2.74 Å and 3 As at 3.50 Å."]}, "run_times": {"this_property": ["Our DFT code, r²SCAN single point (16 atoms, 32 k-points): 8 s on 4 vCPUs (AMD EPYC).", "Our DFT code, HSE06 single point with band energies (16 atoms, 32 k-points, bands at 1 k-point): 52 s on 16 vCPUs (AMD EPYC).", "Our DFT code, r²SCAN single point with band energies (16 atoms, 81 k-points, bands at 4 k-points): 14 s on 4 vCPUs (AMD EPYC).", "Our DFT code, r²SCAN DFPT Γ-point phonons, permittivity and Born charges with their ground state (16 atoms, 50 k-points, further k-points of its own for the field's response): 59 s on 16 vCPUs (AMD EPYC).", "pydefect, finite-size charge corrections, 13 runs: 2 to 3 s each on 4 vCPUs, summing to 30 s.", "Its runs, timed or not, include those on the perfect crystal, and the semilocal search for the defect's structures."]}}